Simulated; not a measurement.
{"material": "P-3m1 Mg(OH)₂(0001) on Fm-3m Pt(111), which rearranged", "what": "A dielectric film's permittivity, and the inverse capacitance of its ideal interface, calculated in r²SCAN+rVV10", "check_against_measurements": "The interface capacitance from this method failed its check against measurements, so it is only an ideal, abrupt interface's and shouldn't be taken for a real device's. On six measured capacitors it did worse than guessing, being about 60 m²/F too low for two of amorphous Al₂O₃, for which sapphire stood in, and from 7 too low to 9 too high for the others. The permittivities were far better than guessing, but also missed the bars that were set beforehand: the static one through a few crystals with soft modes, and the electronic one narrowly.", "cell": {"method": "Both lattices are from r²SCAN+rVV10 in VASP, and the electrode is strained to fit the film. This is the pair's smallest fit, whose faces needn't be those that would grow. The learned potential PET-MAD, with D3's dispersion, relaxed 32 placings and chose the endings and how the two lie. r²SCAN+rVV10 in our DFT code then relaxed the stack to 0.01 eV/Å, within any symmetry that it nearly had, and with the electrode's last 3 Å held where that potential left it. The DFT runs have no spin. It wasn't searched for unstable modes, and nothing tests whether the two would react.", "film": {"bulk_lattice_lengths_A": [3.12, 3.12, 4.574], "atoms": 75, "thickness_between_outer_atoms_A": 22.4, "plane_at_the_interface_before_relaxing": "3 H"}, "electrode": {"bulk_lattice_lengths_A": [3.935, 3.935, 3.935], "atoms": 20, "thickness_between_outer_atoms_A": 9.5, "plane_at_the_interface_before_relaxing": "4 Pt", "strain_in_the_plane": "−2.9% and −2.9%"}, "shortest_distance_across": "2.44 Å, from the electrode's Pt to the film's H"}, "warnings": ["Some of these results are doubtful; see the notes after them."], "with_frozen_ions": {"method": "r²SCAN+rVV10, with electrons and then holes drawn in by a charged sheet over the film. The ions are frozen.", "program": "our DFT code", "no_value": "The gate changed the filling of the film's own levels by more than our limit, which is 2% of the added carriers, with both electrons and holes. That says nothing of a real stack's leakage, since this functional's gaps are too narrow and the levels may belong to the film's cut faces."}, "bulk_crystal": {"method": "The dielectric response of the film's bulk crystal in r²SCAN+rVV10, along the film's normal, at 0 K and in a fixed cell", "program": "our DFT code", "known_error": "Against measurements, the electronic value was 5% too high on average (41 crystals). The static one was a median of 5% off (43), but up to 60% too high where a mode is soft, and over three times too high in rutile.", "pressure_at_this_lattice_GPa": 1.1, "static_permittivity": 4.1, "electronic_permittivity": 2.56}, "structure": {"about": "As relaxed above. The first 75 atoms are the film's.", "cell_in_the_plane_A": [[0.0, 5.404], [-4.68, -2.702]], "symbols": "H O Mg O H H O Mg O H H O Mg O H H O Mg O H H O Mg O H H O Mg O H H O Mg O H H O Mg O H H O Mg O H H O Mg O H H O Mg O H H O Mg O H H O Mg O H H O Mg O H H O Mg O H Pt Pt Pt Pt Pt Pt Pt Pt Pt Pt Pt Pt Pt Pt Pt Pt Pt Pt Pt Pt", "positions_A": "-1.67 1.31 40.14; -1.71 1.26 39.18; -3.28 0.35 38.20; -3.28 2.13 37.11; -3.36 1.99 36.16; -1.61 1.41 35.52; -1.71 1.27 34.57; -3.28 0.35 33.59; -3.29 2.13 32.49; -3.39 1.96 31.55; -1.61 1.43 30.90; -1.71 1.27 29.96; -3.28 0.34 28.98; -3.29 2.12 27.88; -3.40 1.96 26.93; -1.62 1.44 26.29; -1.70 1.26 25.35; -3.27 0.34 24.37; -3.29 2.12 23.26; -3.41 1.95 22.32; -1.61 1.45 21.68; -1.70 1.26 20.74; -3.27 0.33 19.78; -3.29 2.11 18.67; -3.38 1.93 17.73; -3.25 3.88 40.14; -3.27 3.93 39.18; -4.84 3.05 38.14; -4.82 -0.55 37.11; -4.66 -0.54 36.16; -3.19 -1.63 35.52; -3.27 -1.47 34.57; -0.16 0.35 33.53; -0.14 2.15 32.49; 0.05 2.14 31.55; -3.17 -1.64 30.90; -3.26 -1.48 29.96; -0.16 0.34 28.92; -0.13 2.14 27.88; 0.06 2.13 26.93; -3.15 -1.65 26.29; -3.26 -1.48 25.35; -0.15 0.34 24.31; -0.13 2.14 23.26; -4.60 -0.59 22.32; -3.14 3.74 21.68; -3.25 3.91 20.74; -4.83 -2.37 19.70; -4.80 -0.57 18.67; -4.61 -0.57 17.73; -4.91 1.26 40.14; -4.86 1.25 39.18; -1.72 3.05 38.11; -1.73 4.86 37.11; -1.82 5.00 36.16; -5.03 1.26 35.52; -4.86 1.25 34.57; -1.72 3.05 33.47; -1.73 4.87 32.49; -1.82 5.03 31.55; -5.05 1.25 30.90; -4.86 1.24 29.96; -1.72 3.05 28.85; -1.73 4.87 27.88; -1.81 5.04 26.93; -5.05 1.23 26.29; -4.86 1.24 25.35; -1.71 3.04 24.24; -1.73 4.86 23.26; -1.80 -0.35 22.32; -0.39 3.92 21.68; -0.18 3.93 20.74; -1.71 3.04 19.60; -1.73 -0.53 18.67; -1.82 -0.37 17.73; -1.35 -0.35 6.00; -4.47 -0.35 8.39; -0.90 4.27 10.76; -2.08 0.91 13.12; -3.28 0.29 15.53; -1.35 2.35 6.00; -4.47 2.35 8.39; -0.90 1.57 10.76; -2.08 3.61 13.12; -3.28 2.99 15.53; -3.69 -1.70 6.00; -2.13 1.00 8.39; -3.24 2.92 10.76; -4.42 -0.45 13.12; -0.94 1.63 15.53; -3.69 1.00 6.00; -2.13 3.70 8.39; -3.24 0.22 10.76; -4.41 2.26 13.13; -0.93 4.33 15.53"}, "notes_on_the_results": {"warnings": ["The electrode's bonds have changed by 0.17 Å rms since it was joined, so it may no longer have the named structure."]}, "run_times": ["structure search with the learned potential PET-MAD and D3 (95 atoms): 178 s on 16 vCPUs (Intel Xeon).", "r²SCAN+rVV10 relaxation of the stack in our DFT code (95 atoms): 536 s on 16 vCPUs (AMD EPYC).", "r²SCAN+rVV10 gating of the stack with frozen ions in our DFT code, 2 runs (95 atoms): 390 to 423 s each on 16 vCPUs (AMD EPYC).", "r²SCAN+rVV10 dielectric response of the bulk crystal in our DFT code (5 atoms): 28 s on 16 vCPUs (AMD EPYC)."]}